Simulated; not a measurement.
{"formula": "CuInSe2", "space_group": "I-42d", "property": "relaxed structure and ground state", "method": {"name": "AM05", "program": "VASP 6.6.1", "in_general": "The crystal is relaxed with density functional theory in VASP, a plane-wave PAW code, using AM05, a GGA functional, with spin. DFT starts from a learned potential's guess (PET-MAD or PET-OMat) where that lies near the starting structure, and from the starting structure too where the guess goes far. A few collinear magnetic orders are tried wherever a moment survives, and the relaxation keeps the starting symmetry unless such an order lowers it. All this is at 0 K, for perfectly ordered crystals, without zero-point energy, spin–orbit coupling, a Hubbard U or long-range dispersion forces. VASP gives the energies, forces and stresses, and our own optimiser moves the atoms and the cell, with the stress corrected for the finite cutoff."}, "values": {"volume_Å3_per_atom": 24.29, "density_g_per_cm3": 5.75, "formation_energy_eV_per_atom": -0.413, "band_gap_eV": 0.0, "magnetic_order": "none"}, "structure": {"cell": {"a": 5.782, "c": 11.624}, "sites": [["Cu", "4a", 0, 0, 0], ["In", "4b", 0, 0, 0.5], ["Se", "8d", 0.2171, 0.25, 0.125]], "relaxed_in": "AM05", "starting_structure": "a measured one from the Crystallography Open Database", "before_relaxation": {"space_group": "I-42d", "cell": {"a": 5.784, "c": 11.621}, "sites": [["Cu", "4a", 0, 0, 0], ["In", "4b", 0, 0, 0.5], ["Se", "8d", 0.2274, 0.25, 0.125]]}}, "measured": ["Measured at 293 K: a = 5.784 Å and c = 11.621 Å (Souilah et al., Journal of Solid State Chemistry, 2010; COD 1563481). The relaxed volume is the same. In the measured cell, the relaxed fractional coordinates put every atom within 0.06 Å of its measured place."], "notes_on_the_results": {"notes": ["Relaxed CuInSe₂: space group I-42d, 8 atoms in the primitive cell, 24.29 Å³ per atom, 5.75 g/cm³", "Neighbours: Cu has 4 Se at 2.40 Å [CuSe₄ tetrahedron]. In has 4 Se at 2.62 Å [InSe₄ tetrahedron]. Se has 2 Cu at 2.40 Å and 2 In at 2.62 Å.", "Formation energy: −0.413 eV per atom, from fcc Cu (space group Fm-3m), tetragonal In (space group I4/mmm) and trigonal Se (space group P3_121).", "Magnetism: no moments. No lower state came from starting with parallel spins.", "Band gap (AM05): none, or under 0.05 eV, as the valence and conduction bands touch or nearly do. They are at most 0.01 eV apart, and the search goes no further. The density of states at the Fermi level, averaged over about 0.1 eV, is under 0.02 per eV per atom."]}, "run_times": {"this_calculation": ["VASP, AM05 single point, 4 runs (8 atoms): from 28 s (147 k-points, light settings) to 69 s (147 k-points, spin-polarised, light settings) on 16 vCPUs, summing to 3.3 min.", "The learned potential PET-OMat, finite-difference Hessian to precondition DFT's relaxation (8 atoms): 10 s on 4 vCPUs (AMD EPYC).", "VASP, AM05 relaxation (8 atoms, 5×5×5 k-mesh, 3 steps): 2.2 min on 16 vCPUs (AMD EPYC).", "VASP, AM05 single point with band energies (8 atoms, 245 k-points, bands at 256 k-points): 2.4 min on 16 vCPUs (Intel Xeon).", "Together these used 2.1 vCPU-hours."]}}